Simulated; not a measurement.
{"formula": "Sr2CaMg9", "space_group": "R-3m", "property": "plasma frequency and Fermi velocity", "method": {"name": "r²SCAN", "program": "The DFT code and BoltzTraP2 26.3.1", "known_error": "In our tests on 28 metals, its plasma frequencies missed the measured ones by 13% in the median and were mostly too high, most of all in the magnets Fe and FeSn, at 1.7 and 2.6 times the measured."}, "notes": ["BoltzTraP2 interpolated the bands from 3818 irreducible k-points. The sums over the Fermi surface are at 300 K, without spin–orbit coupling. The plasma frequency is Drude's, unscreened. All electrons are taken to have one mean free path λ, which isn't calculated. Correlations that make electrons heavier are left out."], "values": {"plasma_frequency_eV": 4.48, "rms_fermi_velocity_1e5_m_per_s": 6.06, "resistivity_times_mean_free_path_1e-16_ohm_m2": 16.2, "lowest_plasma_frequency_eV": 4.29, "highest_plasma_frequency_eV": 4.83, "resistivity_times_mean_free_path_along_best_axis_1e-16_ohm_m2": 13.7, "resistivity_times_mean_free_path_along_worst_axis_1e-16_ohm_m2": 17.7}, "structure": {"cell": {"a": 6.296, "c": 30.374}, "sites": [["Sr", "6c", 0, 0, 0.1422], ["Ca", "3a", 0, 0, 0], ["Mg", "3b", 0, 0, 0.5], ["Mg", "6c", 0, 0, 0.3336], ["Mg", "18h", 0.166, 0.834, 0.2518]], "relaxed_in": "r²SCAN", "starting_structure": "a calculated one from the Alexandria database"}, "ground_state": {"method": "r²SCAN", "program": "dft", "energy_above_hull_meV_per_atom": 35, "magnetic_order": "none"}, "notes_on_the_results": {"notes": ["The plasma frequency is 4.29 eV in the ab plane and 4.83 along c, with a root mean square of 4.48. On their own k-mesh, these sums have 0.60 states per eV and atom at the Fermi level.", "The resistivity times λ is 17.7 × 10⁻¹⁶ Ω m² in the ab plane and 13.7 along c, with a harmonic mean of 16.2."]}, "run_times": {"this_property": ["r²SCAN single point with band energies, 12 runs (12 atoms, 196 k-points): from 7 s (bands at 35 k-points) to 50 s (bands at 1,909 k-points) on 16 vCPUs (AMD EPYC), summing to 4.7 min.", "BoltzTraP2, band interpolation and Boltzmann transport, 5 runs (12 atoms): from 3 s (9 bands, 35 irreducible k-points) to 13 s (9 bands, 1,248 irreducible k-points) on 4 vCPUs (AMD EPYC), summing to 35 s.", "BoltzTraP2, band interpolation and Boltzmann transport (12 atoms, 9 bands, 3,818 irreducible k-points): 84 s on 32 vCPUs (AMD EPYC).", "Together these used 2.0 vCPU-hours."]}}